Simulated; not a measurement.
{"title": "On amorphous HfOF₂, one Hf atom takes 2 acac in exchange for the surface's halide", "sort": "ligand exchange", "process": "A model of a step in thermal atomic layer etching. Materials and reagents are varied systematically, so this pair needn't be a known or workable etch.", "surface": "amorphous HfOF₂. The reacting atom is one of the top Hf atoms, chosen for its bonds to F. As prepared it has 6 F as neighbours, of which 1 F is terminal. But the starting surface here is a rebuilt form that a search found, 0.24 eV below the prepared one in r²SCAN+rVV10, in which the Hf atom has moved 2.1 Å and has 6 F and 1 O as neighbours.", "notation": "Each energy is that of its equation's right side less the left, so it's negative where energy is released. What isn't in square brackets is a gas. acac is acetylacetonate.", "series": [{"series": "On fluorides and fluorinated surfaces, a metal atom takes 2 acac in exchange for the surface's halide", "what_changes": "the surface", "here": "amorphous HfOF₂"}, {"series": "On amorphous HfOF₂, one Hf atom takes 2 of an anionic ligand in exchange for the surface's halide", "what_changes": "the ligand", "here": "acac"}, {"series": "On amorphous HfOF₂, one Hf atom takes one acac after another", "what_changes": "their number", "here": 2}], "method": {"slab": "The slab is the lowest of 16 melts that were quenched within about 25 ps by the learned potential PET-MAD with D3(BJ). Both its sides were relaxed in r²SCAN+rVV10 before its lowest atoms were held. For this record DFT relaxed all but the 36 held atoms of the slab's 104 (Hf₂₆O₂₆F₅₂), in a periodic cell of 11.80 by 11.80 Å at 90° (1.39 nm²) that is 32.5 Å high.", "dft": "Plane-wave PAW DFT in our DFT code, with a cutoff of 570 eV (around which the plane waves fade out), the Γ point alone, Gaussian smearing of 0.02 eV and a dipole correction. Each gas is one molecule in a box, at the same cutoff. Structures were converged on r²SCAN+rVV10's own forces, to 0.03 eV/Å unless a doubt says otherwise, by our optimiser, in which a learned potential only chooses the next point. Each energy is then a single point with a search for lower electronic states, magnetic ones included. The values in HSE06-D3(BJ), rev-vdW-DF2, RPBE and ωB97M-V are such single points on r²SCAN+rVV10's structures, and not those methods' own minima or saddles. RPBE has no dispersion term, so can put a state that dispersion binds, as it does a large adsorbed molecule, far too high.", "search": "Each changed surface was searched with the potential PET-MAD-S 1.6, learned from r²SCAN without spin, with D3(BJ) added, in 144 to 624 relaxations from random starts, short hot dynamics, ligands placed anew and hops of anions. Only forms in which every ligand is whole and bonded to the reacting atom, and no other metal atom has moved by over 1.6 Å, were counted. Those counts include a deeper search, from new starts and with more moves of anions, for the surface with 2 acac on its Hf atom and 2 F fewer and the surface without its Hf atom and 4 F. The vacancy was also searched without the limit on moves, which gained 0.1 eV at most. More starts were then made from these states' forms and their relatives' (with other ligands, or more or fewer, on this slab or a like one), and most were first relaxed and ranked with a second learned potential. Such a start led DFT to the given form of [the starting surface], [the surface with 1 acac on its Hf atom and 1 F fewer] and [the surface with 2 acac on its Hf atom and 2 F fewer]. This record's counts and times leave out that ranking, and the starts that weren't kept. Molecules' shapes and spins were searched with the learned potential OrbMol-v2. DFT relaxed the lowest one or few of each, and its own lowest is given. A lower form may exist."}, "known_errors": ["This sort missed our check against the temperatures at which chlorosilanes and TiCl₄ begin to etch fluoride powders, which tests only an order. Over 17 cases, the energy of an atom's whole removal from one flat face in r²SCAN+rVV10 put 28 of 38 like pairs (74%) in the measured order, where the mark was 75% and chance gives 50%. Those cases rest on seven slabs, and no other ligand or sort of surface was tested.", "A search with twice the effort and another seed led DFT to a form of one of the changed surfaces over 0.1 eV lower in 11 of 46 repeated cases (by up to 1.33 eV). Those repeats were made without any deeper search. On halides, slabs with 1.5 to 2.1 times the atoms changed 12 cases' energies by 0.076 eV on average (2.1% of their mean size), and by at most 0.22. VASP, on the same structures and where it found the same total moments, changed 26 cases' energies by 0.035 eV on average (1.3% of their mean size), and by at most 0.18. A finer k-mesh changed 24 cases' energies by 0.007 eV on average (0.2% of their mean size), and by at most 0.08.", "With two or more ligands on the atom, one search alone can miss a far lower form. ", "Molecules and crystals passed our check of the changes between like cases, against measured or tabulated enthalpies, which include the vibrations that these energies lack. r²SCAN+rVV10's mean errors, with their shares of the enthalpies' mean size, were 0.17 eV (5%) for 19 sublimations of halides, 0.10 eV (9%) for 13 gaseous dimers and adducts, 0.31 eV (33%) for 9 gas reactions that each exchange two to four F for Cl (half of it from InF₃ alone) and 0.33 eV (35%) for 4 reactions that form gaseous acetylacetonates. In the first two groups its values mostly lie above the enthalpies. On r²SCAN+rVV10's structures the four shares were 4, 8, 50 and 52% in HSE06-D3(BJ); 11, 10, 39 and 46% in rev-vdW-DF2; 43, 42, 41 and 53% in RPBE; 4, 5, 35 and 24% in ωB97M-V.", "Energies are electronic ones, extrapolated to no smearing, with no zero-point, thermal or entropy terms and no spin–orbit coupling. They hold for this slab and coverage, and the slab's size wasn't varied for this case.", "These are differences between minima. No barrier was calculated, nor any decomposition of the ligands, and each gas is the one written molecule, though some would condense or form larger ones."], "doubts": ["An amorphous surface has many unlike sites, and this is one site of one small model."], "values": [{"quantity": "energy to take up the last ligand from its acid", "definition": "[the surface with 1 acac on its Hf atom and 1 F fewer] + Hacac → [the surface with 2 acac on its Hf atom and 2 F fewer] + HF", "eV": {"r²SCAN+rVV10": -0.42, "HSE06-D3(BJ)": -0.51, "rev-vdW-DF2": -0.33, "ωB97M-V": -0.55}}, {"quantity": "energy for the atom to leave with its ligands", "definition": "[the surface with 2 acac on its Hf atom and 2 F fewer] → [the surface without its Hf atom and 4 F] + HfF₂(acac)₂", "eV": {"r²SCAN+rVV10": 3.99, "HSE06-D3(BJ)": 3.61, "rev-vdW-DF2": 3.02, "RPBE": -0.08, "ωB97M-V": 4.18}, "agreement": "The 4 methods with dispersion agree on the sign, and span 1.16 eV, or 29% of r²SCAN+rVV10's value. RPBE, without dispersion, has the opposite sign to r²SCAN+rVV10."}, {"quantity": "energy for the atom to leave as its plain halide", "definition": "[the starting surface] → [the surface without its Hf atom and 4 F] + HfF₄", "eV": {"r²SCAN+rVV10": 3.19, "HSE06-D3(BJ)": 2.64, "rev-vdW-DF2": 2.25, "ωB97M-V": 3.29}}, {"quantity": "energy of the whole removal from this site", "definition": "[the starting surface] + 2 Hacac → [the surface without its Hf atom and 4 F] + HfF₂(acac)₂ + 2 HF", "eV": {"r²SCAN+rVV10": 2.61, "HSE06-D3(BJ)": 2.09, "rev-vdW-DF2": 1.9, "RPBE": 0.4, "ωB97M-V": 2.53}, "agreement": "The 4 methods with dispersion agree on the sign, and span 0.71 eV, or 27% of r²SCAN+rVV10's value. RPBE, without dispersion, has the same sign as r²SCAN+rVV10."}, {"quantity": "energy to take up the last ligand from another reagent", "definition": "[the surface with 1 acac on its Hf atom and 1 F fewer] + Sn(acac)₂ → [the surface with 2 acac on its Hf atom and 2 F fewer] + SnF(acac)", "eV": {"r²SCAN+rVV10": -0.65, "HSE06-D3(BJ)": -0.74, "rev-vdW-DF2": -0.59, "ωB97M-V": -0.69}}, {"quantity": "energy of the whole removal from this site by that reagent", "definition": "[the starting surface] + 2 Sn(acac)₂ → [the surface without its Hf atom and 4 F] + HfF₂(acac)₂ + 2 SnF(acac)", "eV": {"r²SCAN+rVV10": 2.16, "HSE06-D3(BJ)": 1.63, "rev-vdW-DF2": 1.37, "ωB97M-V": 2.23}}], "notes": ["With 1 acac, 1 of the surface's own F has gone to a new site, and that state's energy includes this, on which the methods can differ much.", "With 2 acac, 1 of the surface's own F has gone to a new site, and that state's energy includes this, on which the methods can differ much."], "states": {"about": "All of these are r²SCAN+rVV10's, unless a key names another method. An atom's number is its place in the cell, and a bonded neighbour is any atom within about 1.3 times the sum of the covalent radii. A slab's gap and edges are those of the whole thin slab at its k-points, surface states and underside included, so they aren't the material's own. Where a molecule has no bound empty level, its LUMO is a state of its box. The dipole is the whole cell's, and is positive where its positive end is on top. Numbers differ from state to state. Positions are those of the reacting atom, its ligands and their bonded neighbours, or of the atoms around a vacancy, with the vacuum along +z.", "each": [{"state": "the starting surface", "formula": "Hf₂₆O₂₆F₅₂", "other_starts_relaxed_by_dft_lie_higher_by_eV": [0.24], "bonded_neighbours_Å": {"Hf59": "F48 1.88, F13 2.02, F25 2.12, F28 2.12, F46 2.13, F42 2.18, O89 2.20"}, "bonds_that_tie_it_to_the_surface_Å": {"Hf59": [2.02, 2.12, 2.12, 2.13, 2.18, 2.2]}, "bader_charges_e": {"Hf59": 2.86}, "gap_eV": {"r²SCAN+rVV10": 4.99, "HSE06-D3(BJ)": 6.2}, "band_edges_from_the_vacuum_eV": {"r²SCAN+rVV10": {"highest_filled": -8.75, "lowest_empty": -3.75}, "HSE06-D3(BJ)": {"highest_filled": -9.54, "lowest_empty": -3.34}}, "dipole_e_Å": -0.16, "positions_Å": "F13 4.50 -0.51 15.27; F25 7.27 -3.07 15.65; F28 6.74 0.88 15.06; F42 4.94 -2.58 16.37; F46 8.11 -1.32 14.35; F48 6.92 -0.79 17.37; Hf59 6.40 -1.14 15.60; O89 5.67 -2.30 13.86"}, {"state": "the surface with 1 acac on its Hf atom and 1 F fewer", "formula": "Hf₂₆C₅H₇O₂₈F₅₁", "other_starts_relaxed_by_dft_lie_higher_by_eV": [0.57, 0.6, 0.67, 0.74], "bonded_neighbours_Å": {"Hf58": "F47 1.90, F13 2.00, F27 2.07, F45 2.10, O88 2.14, O104 2.24, O110 2.35"}, "bonds_that_tie_it_to_the_surface_Å": {"Hf58": [2.0, 2.07, 2.1, 2.14]}, "ligands'_bonds_to_metal_atoms_Å": ["acac: O104–Hf55 2.35, O104–Hf58 2.24, O110–Hf52 2.17, O110–Hf58 2.35"], "rise_from_its_starting_place_Å": -0.05, "bader_charges_e": {"Hf58": 2.83, "O104": -1.28, "O110": -1.3, "sum over the ligands": -0.6}, "gap_eV": {"r²SCAN+rVV10": 3.64, "HSE06-D3(BJ)": 4.49}, "dipole_e_Å": 0.75}, {"state": "the surface with 2 acac on its Hf atom and 2 F fewer", "formula": "Hf₂₆C₁₀H₁₄O₃₀F₅₀", "other_starts_relaxed_by_dft_lie_higher_by_eV": [0.65, 0.66, 0.69, 0.75], "bonded_neighbours_Å": {"Hf57": "F13 2.04, F27 2.07, F45 2.14, O123 2.06, O117 2.12, O109 2.13, O87 2.23"}, "bonds_that_tie_it_to_the_surface_Å": {"Hf57": [2.04, 2.07, 2.14, 2.23]}, "ligands'_bonds_to_metal_atoms_Å": ["acac: O103–Hf51 2.07, O109–Hf54 2.62, O109–Hf57 2.13", "acac: O117–Hf57 2.12, O123–Hf57 2.06"], "rise_from_its_starting_place_Å": 0.07, "bader_charges_e": {"Hf57": 2.83, "O103": -1.29, "O109": -1.29, "O117": -1.24, "O123": -1.24, "sum over the ligands": -1.23}, "gap_eV": {"r²SCAN+rVV10": 3.61, "HSE06-D3(BJ)": 4.44}, "band_edges_from_the_vacuum_eV": {"r²SCAN+rVV10": {"highest_filled": -6.19, "lowest_empty": -2.58}, "HSE06-D3(BJ)": {"highest_filled": -6.67, "lowest_empty": -2.23}}, "dipole_e_Å": 1.54, "positions_Å": "F13 4.61 -0.71 15.51; F27 6.73 0.97 15.05; F45 8.27 -1.48 14.38; Hf51 3.73 -2.56 14.77; Hf54 7.61 -3.25 13.52; Hf57 6.62 -1.01 15.67; O87 5.79 -2.27 14.03; O103 4.46 -3.20 16.60; C104 4.84 -3.78 17.67; C105 3.77 -4.13 18.65; C106 6.17 -4.10 17.94; C107 7.27 -3.79 17.14; C108 8.61 -4.34 17.47; O109 7.17 -3.01 16.10; H110 4.17 -4.47 19.60; H111 3.15 -4.92 18.20; H112 3.12 -3.26 18.79; H113 6.37 -4.69 18.82; H114 8.68 -4.59 18.52; H115 9.40 -3.65 17.18; H116 8.75 -5.26 16.90; O117 8.35 -0.33 16.69; C118 8.66 -0.04 17.89; C119 10.01 0.51 18.14; C120 7.77 -0.25 18.97; C121 6.48 -0.69 18.78; C122 5.54 -0.90 19.92; O123 5.98 -0.94 17.62; H124 10.25 1.27 17.40; H125 10.74 -0.29 18.00; H126 10.11 0.91 19.15; H127 8.10 -0.01 19.97; H128 5.29 -1.96 19.98; H129 4.61 -0.36 19.73; H130 5.97 -0.57 20.87"}, {"state": "Hacac", "formula": "C₅H₈O₂", "bonded_neighbours_Å": {"H1": "O8 1.03"}, "bader_charges_e": {"H1": 0.65, "O8": -1.2}}, {"state": "HF", "formula": "HF", "bonded_neighbours_Å": {"H1": "F2 0.92"}, "bader_charges_e": {"H1": 0.72, "F2": -0.72}}, {"state": "the surface without its Hf atom and 4 F", "formula": "Hf₂₅O₂₆F₄₈", "other_starts_relaxed_by_dft_lie_higher_by_eV": [0.02, 0.18, 0.25, 0.31], "bonded_neighbours_Å": {"O84": "Hf52 2.00, Hf49 2.10, Hf50 2.25", "F23": "Hf49 1.91", "Hf52": "F45 1.90, F11 2.25, O84 2.00, O91 2.01, O81 2.18, O86 2.30", "F26": "Hf61 1.88", "Hf49": "F23 1.91, F5 2.12, O99 2.01, O85 2.07, O84 2.10, O98 2.19", "Hf61": "F26 1.88, F47 2.04, F34 2.06, F6 2.07, F33 2.09, F9 2.13, F17 2.20", "F44": "Hf70 1.89", "Hf54": "O81 2.01, O96 2.01, O99 2.02, O94 2.08, F24 2.04, F36 2.16"}, "gap_eV": {"r²SCAN+rVV10": 5.14, "HSE06-D3(BJ)": 6.32}, "dipole_e_Å": -0.27, "positions_Å": "F23 4.69 -2.60 16.43; F26 7.35 1.70 15.04; F44 -0.54 -2.48 16.90; Hf49 3.75 -2.59 14.77; Hf52 7.45 -3.10 13.52; Hf54 4.78 -5.40 12.50; Hf61 6.44 1.83 13.40; O84 5.61 -2.37 13.82"}, {"state": "HfF₂(acac)₂", "formula": "HfC₁₀H₁₄O₄F₂", "bonded_neighbours_Å": {"Hf1": "F2 1.92, F3 1.92, O4 2.08, O24 2.08, O10 2.16, O18 2.16"}, "bader_charges_e": {"Hf1": 2.81, "F2": -0.72, "F3": -0.72, "O4": -1.26, "O10": -1.26, "O18": -1.26, "O24": -1.26}, "homo_lumo_gap_eV": {"r²SCAN+rVV10": 3.67, "HSE06-D3(BJ)": 4.49}, "positions_Å": "Hf1 9.68 7.57 11.35; F2 10.94 6.13 11.23; F3 8.15 6.63 12.02; O4 10.15 8.31 13.24; C5 10.85 9.28 13.69; C6 10.76 9.50 15.17; C7 11.67 10.09 12.90; C8 11.84 9.88 11.52; C9 12.80 10.74 10.75; O10 11.24 8.98 10.86; H11 11.38 10.32 15.51; H12 11.04 8.58 15.68; H13 9.72 9.70 15.43; H14 12.23 10.87 13.38; H15 13.56 10.11 10.31; H16 13.27 11.50 11.37; H17 12.26 11.22 9.93; O18 8.48 9.35 11.08; C19 8.05 9.97 10.06; C20 7.34 11.26 10.33; C21 8.20 9.51 8.75; C22 8.78 8.28 8.43; C23 8.85 7.81 7.02; O24 9.29 7.49 9.30; H25 7.02 11.76 9.42; H26 8.00 11.92 10.89; H27 6.48 11.06 10.96; H28 7.80 10.10 7.94; H29 8.40 8.51 6.32; H30 8.34 6.84 6.94; H31 9.89 7.64 6.75"}, {"state": "HfF₄", "formula": "HfF₄", "bonded_neighbours_Å": {"Hf1": "F5 1.89, F2 1.89, F4 1.89, F3 1.89"}, "bader_charges_e": {"Hf1": 2.78, "F5": -0.69}}, {"state": "Sn(acac)₂", "formula": "SnC₁₀H₁₄O₄", "bonded_neighbours_Å": {"Sn1": "O8 2.15, O22 2.15, O2 2.26, O16 2.26"}, "bader_charges_e": {"Sn1": 1.45, "O22": -1.25}}, {"state": "SnF(acac)", "formula": "SnC₅H₇O₂F", "bonded_neighbours_Å": {"Sn1": "F2 1.96, O9 2.13, O3 2.13"}, "bader_charges_e": {"Sn1": 1.44, "F2": -0.76, "O9": -1.25}}]}, "run_times": ["r²SCAN+rVV10 relaxation in our DFT code, with the learned potential PET-MAD choosing the steps, 24 runs (99 to 130 atoms): 48 to 323 s each on 16 vCPUs (AMD EPYC, AMD EPYC 9755, Intel Xeon, Intel Xeon 6975P-C).", "r²SCAN+rVV10 single point in our DFT code, with a search for lower electronic states, 24 runs (99 to 130 atoms): 113 to 449 s each on 16 vCPUs (AMD EPYC, AMD EPYC 9755, Intel Xeon, Intel Xeon 6975P-C).", "search for low forms with the learned potential PET-MAD and D3(BJ), 7 runs (99 to 130 atoms): 2,563 to 4,129 s each on 16 vCPUs (AMD EPYC).", "search for low forms with the learned potential PET-MAD and D3(BJ) (104 atoms): 1,740 s on 32 vCPUs (AMD EPYC).", "rev-vdW-DF2 single point in our DFT code, with a search for lower electronic states, 5 runs (99 to 130 atoms): 53 to 170 s each on 16 vCPUs (AMD EPYC, AMD EPYC 9755).", "RPBE single point in our DFT code, with a search for lower electronic states, 5 runs (99 to 130 atoms): 50 to 140 s each on 16 vCPUs (AMD EPYC, AMD EPYC 9755, Intel Xeon).", "HSE06-D3(BJ) single point in our DFT code, with a search for lower electronic states, 3 runs (104 to 130 atoms): 24 to 33 s each on one H100.", "ωB97M-V single point in our DFT code, with a search for lower electronic states, 3 runs (104 to 130 atoms): 55 to 82 s each on one H100.", "search for a molecule's low forms with the learned potential OrbMol-v2, 6 runs (2 to 31 atoms): 16 to 932 s each on 8 vCPUs (AMD EPYC, Intel Xeon).", "r²SCAN+rVV10 relaxation of a molecule in our DFT code, with the learned potential OrbMol-v2 choosing the steps, 6 runs (2 to 31 atoms): 12 to 823 s each on 16 vCPUs (AMD EPYC).", "r²SCAN+rVV10 single point of a molecule in our DFT code, with a search for lower electronic states, 4 runs (2 to 16 atoms): 32 to 57 s each on 8 vCPUs (AMD EPYC).", "rev-vdW-DF2 single point of a molecule in our DFT code, with a search for lower electronic states, 4 runs (2 to 16 atoms): 18 to 34 s each on 8 vCPUs (AMD EPYC).", "RPBE single point of a molecule in our DFT code, with a search for lower electronic states, 4 runs (2 to 16 atoms): 9 to 20 s each on 8 vCPUs (AMD EPYC).", "HSE06-D3(BJ) single point of a molecule in our DFT code, with a search for lower electronic states, 5 runs (5 to 31 atoms): 11 to 19 s each on one H200.", "ωB97M-V single point of a molecule in our DFT code, with a search for lower electronic states, 4 runs (15 to 31 atoms): 21 to 32 s each on one H200.", "HSE06-D3(BJ) single point of a molecule in our DFT code, with a search for lower electronic states (2 atoms): 19 s on 8 vCPUs (AMD EPYC).", "ωB97M-V single point of a molecule in our DFT code, with a search for lower electronic states (2 atoms): 66 s on 8 vCPUs (AMD EPYC).", "HSE06-D3(BJ) single point in our DFT code, with a search for lower electronic states, 2 runs (99 atoms): 599 to 848 s each on 16 vCPUs (AMD EPYC, Intel Xeon).", "ωB97M-V single point in our DFT code, with a search for lower electronic states, 2 runs (99 atoms): 1,665 to 1,842 s each on 16 vCPUs (AMD EPYC).", "r²SCAN+rVV10 single point of a molecule in our DFT code, with a search for lower electronic states, 2 runs (29 to 31 atoms): 47 to 74 s each on 16 vCPUs (AMD EPYC).", "rev-vdW-DF2 single point of a molecule in our DFT code, with a search for lower electronic states, 2 runs (29 to 31 atoms): 32 to 45 s each on 16 vCPUs (AMD EPYC).", "RPBE single point of a molecule in our DFT code, with a search for lower electronic states, 2 runs (29 to 31 atoms): 17 to 28 s each on 16 vCPUs (AMD EPYC).", "ωB97M-V single point of a molecule in our DFT code, with a search for lower electronic states (5 atoms): 17 s on one H100."]}